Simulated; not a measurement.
{"formula": "CsTlMoCl6", "space_group": "P312", "property": "altermagnetism and spin splitting", "method": {"name": "r²SCAN+U+rVV10 (U = 2.7 eV on Mo)", "program": "dft", "known_error": "Its classing of a given order agreed with a second analysis for all 137 antiferromagnets in our tests, so it is as sure as the calculated order and structure."}, "notes": ["These values belong to the calculated collinear order, which may well not be the real one, and another order would have others.", "In the calculated order, spins are opposed in all of the Mo–Mo pairs at 6.47 Å and in none at 7.53 Å. The real crystal's pattern can be another.", "The values leave out spin–orbit coupling.", "The remaining notes are on the crystal's structure and ground state.", "r²SCAN+U+rVV10 can choose the wrong magnetic order, or give one to a crystal that really has none."], "caution": "The crystal's structure or ground state is in some doubt; see the notes after the results.", "values": {"is_altermagnet": false, "largest_spin_moment_within_a_sphere_μB": 1.49}, "structure": {"cell": {"a": 7.532, "c": 6.469}, "sites": [["Cs", "1a", 0, 0, 0], ["Tl", "1d", "1/3", "2/3", 0.5], ["Mo", "1f", "2/3", "1/3", 0.5], ["Cl", "6l", 0.4109, 0.0708, 0.7163]], "relaxed_in": "r²SCAN+U+rVV10 (U = 2.7 eV on Mo)", "starting_structure": "a calculated one from the Alexandria database"}, "ground_state": {"method": "r²SCAN+U+rVV10", "program": "dft", "energy_above_hull_meV_per_atom": 115, "magnetic_order": "antiferromagnetic", "kind_of_order_is_decided_in_this_method": false}, "notes_on_the_results": {"notes": ["It isn't an altermagnet, since a translation takes one spin's atoms to the other's, which makes the two spins' bands the same at every k-point. None of the orders that were searched is one.", "The remaining notes are on the crystal's structure and ground state.", "The magnetic order is undecided, since the lowest states are too close to rank with confidence.", "The gap depends on the order: in r²SCAN+U+rVV10 and on the same k-points, another state, with a net moment of 2.0 μB per formula unit, has a gap that is 0.14 eV narrower.", "The gap in r²SCAN+U+rVV10 may be too narrow, but a U on Mo or W can also open a gap in a crystal that is really a metal."]}}